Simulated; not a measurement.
{"formula": "CsSbS6", "space_group": "P2_1/c", "property": "spin–orbit splittings at the band edges", "method": {"name": "r²SCAN with spin–orbit coupling", "program": "dft", "known_error": "In our tests on 11 semiconductors with no atom heavier than tellurium, r²SCAN's split-off energies were typically 5% under the measured ones (in Carrier and Wei, arXiv:cond-mat/0403409), while its gaps are usually too narrow, and its spin splittings have had only one test against measurement (Sakano et al., arXiv:1205.3005)."}, "notes": ["The bands, and so the gap, were made self-consistent with spin–orbit coupling, with no atom moved.", "The crystal has an inversion, which with time reversal keeps every level twofold, so no band's spins are split.", "Coordinates of k are in the reciprocal axes of the conventional cell.", "The remaining notes are on the crystal's structure and ground state.", "The gap in r²SCAN+rVV10 is typically 20 to 30% too narrow, by our tests."], "values": {"r²SCAN_gap_without_the_coupling_eV": 1.82, "r²SCAN_gap_with_the_coupling_eV": 1.81, "valence_top_at": "zone-boundary point k = (0.5, 0, 0)", "conduction_bottom_at": "near k = (0.5, 0, −0.42)", "valence_spin_splitting_meV": 0, "valence_spin_splitting_coefficient_α_eV_Å": 0, "conduction_spin_splitting_meV": 0, "conduction_spin_splitting_coefficient_α_eV_Å": 0}, "measured": ["Measured: band gap 2.25 eV (experimental gap quoted from McCarthy and Kanatzidis)."], "structure": {"cell": {"a": 5.891, "b": 14.326, "c": 11.452, "beta": 109.07}, "sites": [["Cs", "4e", 0.2333, 0.0899, 0.3132], ["Sb", "4e", 0.4144, 0.0964, 0.8847], ["S", "4e", 0.0832, 0.1906, 0.572], ["S", "4e", 0.16, 0.615, 0.6191], ["S", "4e", 0.2268, 0.7269, 0.7381], ["S", "4e", 0.2576, 0.681, 0.9145], ["S", "4e", 0.2465, 0.0654, 0.6348], ["S", "4e", 0.3796, 0.5706, 0.3756]], "relaxed_in": "r²SCAN+rVV10", "starting_structure": "a calculated one from the Materials Project"}, "ground_state": {"method": "r²SCAN+rVV10", "program": "dft", "energy_above_hull_meV_per_atom": 0, "magnetic_order": "none"}, "notes_on_the_results": {"notes": ["Without the coupling, neither edge is a threefold level that lies clear of the other bands, so no split-off energy is given."]}, "run_times": {"this_property": ["r²SCAN single point (32 atoms, 12 k-points): 23 s on 4 vCPUs (AMD EPYC).", "r²SCAN single point (32 atoms, 48 k-points): 23 s on 16 vCPUs (AMD EPYC).", "r²SCAN single point with band energies, 4 runs (32 atoms, 12 k-points): from 13 s (bands at 15 k-points) to 38 s (bands at 49 k-points) on 16 vCPUs (AMD EPYC), summing to 1.7 min.", "r²SCAN+SOC single point with band energies (32 atoms, 12 k-points, with a search for the band edges over many further k-points): 55 s on 16 vCPUs (AMD EPYC).", "Together these used 50 vCPU-minutes."]}}